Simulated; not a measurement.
{"formula": "In3SbTe2", "space_group": "I4/mmm", "property": "plasma frequency and Fermi velocity", "method": {"name": "r²SCAN+rVV10", "program": "The DFT code and BoltzTraP2 26.3.1", "known_error": "In our tests on 28 metals, its plasma frequencies missed the measured ones by 13% in the median and were mostly too high, most of all in the magnets Fe and FeSn, at 1.7 and 2.6 times the measured."}, "notes": ["BoltzTraP2 interpolated the bands from 108 irreducible k-points. The sums over the Fermi surface are at 300 K, without spin–orbit coupling. The plasma frequency is Drude's, unscreened. All electrons are taken to have one mean free path λ, which isn't calculated. Correlations that make electrons heavier are left out."], "caution": "The crystal's structure or ground state is in some doubt; see the notes after the results.", "structure": {"cell": {"a": 4.33, "c": 18.442}, "sites": [["In", "2a", 0, 0, 0], ["In", "4e", 0, 0, 0.3382], ["Sb", "2b", 0, 0, 0.5], ["Te", "4e", 0, 0, 0.1707]], "relaxed_in": "r²SCAN+rVV10", "starting_structure": "a calculated one from the Alexandria database"}, "values": {"plasma_frequency_eV": 5.99, "rms_fermi_velocity_1e5_m_per_s": 11.9, "resistivity_times_mean_free_path_1e-16_ohm_m2": 16.7, "lowest_plasma_frequency_eV": 5.06, "highest_plasma_frequency_eV": 6.41, "resistivity_times_mean_free_path_along_best_axis_1e-16_ohm_m2": 14.6, "resistivity_times_mean_free_path_along_worst_axis_1e-16_ohm_m2": 23.4}, "ground_state": {"method": "r²SCAN+rVV10", "program": "dft", "energy_above_hull_meV_per_atom": 51, "magnetic_order": "none"}, "notes_on_the_results": {"notes": ["The plasma frequency is 6.41 eV in the ab plane and 5.06 along c, with a root mean square of 5.99. On their own k-mesh, these sums have 0.28 states per eV and atom at the Fermi level.", "The resistivity times λ is 14.6 × 10⁻¹⁶ Ω m² in the ab plane and 23.4 along c, with a harmonic mean of 16.7.", "The remaining notes are on the crystal's structure and ground state.", "Another structure of this formula, one from the Materials Project in space group Immm, lies 7 meV per atom below the crystal."]}, "run_times": {"this_property": ["r²SCAN+rVV10 single point with band energies, 2 runs (6 atoms, 243 k-points): 11 s (bands at 60 k-points) and 15 s (bands at 108 k-points) on 4 vCPUs (AMD EPYC).", "r²SCAN+rVV10 single point with band energies (6 atoms, 243 k-points, bands at 320 k-points): 10 s on 16 vCPUs (AMD EPYC).", "BoltzTraP2, band interpolation and Boltzmann transport, 2 runs (6 atoms, 4 bands): 9 s (60 irreducible k-points) and 10 s (108 irreducible k-points) on 4 vCPUs (AMD EPYC).", "Together these used 5.7 vCPU-minutes."]}}